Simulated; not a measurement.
{"formula": "Li4GeO4", "space_group": "Cmcm", "property": "point defect", "of": {"defect": "interstitial O"}, "method": {"name": "HSE06 supercell at one k-point, with the atoms held where r²SCAN left them after a search in PBEsol, and corrected for its size", "program": "VASP 6.6.1, with our DFT code for the band gap and the permittivities, and pydefect 0.10.1 for the correction"}, "notes": ["Charges from +2 to −2 were calculated, in a supercell of 72 atoms whose images lie 9.5 Å apart. There, at one mean-value k-point, away from Γ, VASP relaxed 16 defect structures with PBEsol, and then, with r²SCAN, the best at each charge that the defect held. A relaxation stops, often at its first step in the second functional, once it is predicted to gain under 4 meV more in the first or 8 meV in the second, and that gain is counted. One that runs out of steps may have up to 50 meV left. The size correction (after Kumagai and Oba) uses a static permittivity of 6.5 to 7.4 by axis.", "Each charge's spin was chosen at a k-point that splits degenerate levels, and in PBEsol unless another came close there, so a higher one may be the true one. Only its likeliest places were calculated, so a lower one may have been missed. Only the nearest neighbours are listed, so longer bonds may be left out.", "The remaining notes are on the crystal's structure and ground state.", "The gap in r²SCAN is typically 20 to 30% too narrow, by our tests."], "caution": "Some of these results are doubtful; see the notes after them.", "structure": {"cell": {"a": 7.754, "b": 7.307, "c": 6.038}, "sites": [["Li", "8e", 0.1612, 0, 0], ["Li", "8g", 0.1474, 0.2721, 0.25], ["Ge", "4c", 0, 0.6601, 0.25], ["O", "8f", 0, 0.2042, 0.5067], ["O", "8g", 0.1951, 0.5366, 0.25]], "relaxed_in": "r²SCAN", "starting_structure": "a measured one from the Crystallography Open Database"}, "values": {"host_band_gap_eV": 6.19, "stable_charges": [1, 0, -2], "transition_levels": [{"charges": "+1/0", "above_valence_band_eV": 1.12, "below_conduction_band_eV": 5.08}, {"charges": "0/-2", "above_valence_band_eV": 3.81, "below_conduction_band_eV": 2.38}]}, "ground_state": {"method": "r²SCAN", "program": "our DFT code", "energy_above_hull_meV_per_atom": 0, "magnetic_order": "none"}, "notes_on_the_results": {"notes": ["VASP then ran HSE06 on five of the defect's structures and on the perfect cell, with the atoms held. Those are the states that were stable in r²SCAN or might become so, and the hybrid hasn't tested any other charge. The valence-band top is the perfect cell's highest level, moved by r²SCAN's step from its k-point to the true top, and the gap of 6.2 eV is HSE06's by our DFT code.", "As the Fermi level rises through the gap, the defect's charge goes from +1 to 0, then −2. (+1/0) lies 1.12 eV above the valence-band top and 5.08 eV below the conduction-band bottom. (0/−2) lies 3.81 eV above the valence-band top and 2.38 eV below the conduction-band bottom. It takes more than one electron at once (negative U), and there the charge −1 lies 0.27 eV higher.", "Counting from the valence-band top, the study from r²SCAN's energies, in the same gap, has (+1/0) at 1.13 eV; (0/−2) at 3.72 eV.", "At a charge of −2, it has 3 Li at 1.82 to 2.04 Å and 2 Ge at 1.88 to 1.97 Å, and 2 O atoms have moved 0.7 to 0.8 Å away from it. At a charge of 0, it has 1 O at 1.48 Å. At a charge of +1, with one unpaired electron and 87% of the atoms' spin on two O, it has 1 O at 1.34 Å.", "At a charge of 0, HSE06 leaves a force of 1.1 eV/Å, net of any in the perfect cell, on an atom, so that state might gain up to some tenths of an eV by relaxing.", "HSE06 often makes so wide a gap too narrow, by a few tenths of an eV or, in the widest, by over 2 eV, so levels may lie further from one edge or both than is given, and one just inside the true gap may be missed.", "The remaining notes are on the crystal's structure and ground state.", "Learned potentials relaxed some other structures of this formula and put them higher, and DFT didn't calculate them, so one may still be lower."], "on_the_method": {"known_error": "This sort of defect wasn't checked systematically, but donors' levels deeper than 0.1 eV were 0.3 eV from measured ones on average, and anion vacancies' 0.5 eV."}}, "run_times": {"this_property": ["Our DFT code, r²SCAN single point (18 atoms, 60 k-points): 8 s on 4 vCPUs (Intel Xeon 6975P-C).", "Our DFT code, HSE06 single point (18 atoms, 32 k-points): 9 s on 16 vCPUs (AMD EPYC 9R45).", "Our DFT code, r²SCAN single point with band energies (18 atoms, 108 k-points, bands at 4 k-points): 9 s on 4 vCPUs (Intel Xeon 6975P-C).", "Our DFT code, r²SCAN DFPT Γ-point phonons, permittivity and Born charges with their ground state (18 atoms, 60 k-points, further k-points of its own for the field's response): 24 s on 16 vCPUs (AMD EPYC).", "pydefect, finite-size charge corrections, 19 runs: 2 to 4 s each on 4 vCPUs, summing to 48 s.", "Its runs, timed or not, include those on the perfect crystal, and the semilocal search for the defect's structures."]}}